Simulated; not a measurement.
{"formula": "MnCu14Zn", "space_group": "Amm2", "property": "magnetic ground state among collinear orders", "method": {"name": "r²SCAN", "program": "dft", "known_error": "On metals of V to Ni other than oxides and halides in our tests, it told rightly whether a magnet has a net moment or is an antiferromagnet in 82 of 96, made strong magnets' net moments 14% too large on average, and gave moments to 13 of 22 that have no magnetic order. Its competing phases and elements may have used any of our builds. Put on one zero, their energies agreed within 0.13 meV per atom in nine of ten, but about one magnetic run in fifty ended in another state."}, "notes": ["The moments are spins alone, and a site's is that within a sphere whose radius is about 0.4 of its atom's shortest bond.", "A label such as Cu4 counts that element's sites, in the structure's order.", "Plain r²SCAN's moments in the antiferromagnetic metals that we tested were about right where the measured ones are large, but 1 to 2 μB too high where those are about 2 μB or less. Plain r²SCAN also gives moments, small or large, to many metals that have no magnetic order."], "caution": "Some of these results are doubtful; see the notes after them.", "values": {"magnetic_order": "antiferromagnetic", "kind_of_order_is_decided_in_this_method": true, "net_moment_μB_per_formula_unit": 0.0, "site_moments_μB": {"Mn": [3.84, -3.84], "Cu4": [0.03, -0.03], "Cu5": [0.05, -0.05, 0.0], "Cu7": [0.03, -0.03]}, "list_of_orders": [{"order": "the ground state's order (spins opposed in half of the Mn–Mn pairs at 5.11 Å, all at 5.14 Å and all at 8.33 Å)", "energy_meV_per_magnetic_atom": -31}, {"order": "spins opposed in all of the Mn–Mn pairs at 5.11 Å, none at 5.14 Å and all at 8.33 Å", "energy_meV_per_magnetic_atom": -29}, {"order": "spins opposed in half of the Mn–Mn pairs at 5.11 Å, all at 5.14 Å and none at 8.33 Å", "energy_meV_per_magnetic_atom": -22}, {"order": "spins opposed in all of the Mn–Mn pairs at 5.11 Å, none at 5.14 Å and none at 8.33 Å", "energy_meV_per_magnetic_atom": -18.3}, {"order": "parallel spins", "energy_meV_per_magnetic_atom": 0}]}, "structure": {"cell": {"a": 8.318, "b": 5.143, "c": 8.82}, "sites": [["Mn", "2a", 0, 0, 0], ["Cu", "2b", 0.5, 0, 0.1649], ["Cu", "2b", 0.5, 0, 0.664], ["Cu", "4c", 0.2494, 0, 0.3318], ["Cu", "4c", 0.2538, 0, 0.8316], ["Cu", "4d", 0, 0.2489, 0.7494], ["Cu", "4e", 0.5, 0.2486, 0.414], ["Cu", "8f", 0.2544, 0.25, 0.083], ["Zn", "2a", 0, 0, 0.501]], "relaxed_in": "r²SCAN", "starting_structure": "a calculated one from the Alexandria database"}, "ground_state": {"method": "r²SCAN", "program": "dft", "energy_above_hull_meV_per_atom": 30}, "notes_on_the_results": {"notes": ["By their coarse meshes of k-points, the list's energies can be several meV off.", "Spins are opposed in half of the Mn–Mn pairs at 5.10 Å and in all at 5.14 Å. The spins form alternating (111) layers, 3.9 Å apart.", "This is the lowest state found from six collinear starts. The list's distances and energies, per Mn, are from rougher runs with fewer k-points, on the structure relaxed from parallel spins. With the two compared states relaxed and with the full k-points, this state lies 39 meV per Mn below parallel spins. The list leaves out further states, from +3.8 up.", "By our own fit to the orders' energies, the Mn–Mn pairs at 5.11 Å favour opposed spins, yet this order has half of them parallel. So a non-collinear order, which this search leaves out, may be lower."]}}